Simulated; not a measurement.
{"formula": "RbLaSnSe3", "space_group": "P2_1/m", "property": "Bader charges", "method": {"name": "r²SCAN+rVV10, with Bader's analysis of the density", "program": "our DFT code", "known_error": "In our tests on over 100 crystals, our DFT code's and VASP's mean charges of an element differed by 0.01 e in the median, and by about 0.3 e at most, in perchlorates, where our DFT code's match a calculation with all the electrons."}, "notes": ["Sites are numbered by element in the order of the structure's list, and are given only where an element's atoms differ by 0.05 e or more.", "A Bader charge is not an oxidation state: in a salt it's usually smaller, and in an alloy it also counts how the atoms share the space.", "Our own script averages the atoms' charges, and gives any maximum of the density on a bond between two like atoms of a non-metal or metalloid to those atoms.", "The values leave out spin–orbit coupling.", "The remaining notes are on the crystal's structure and ground state.", "The gap in r²SCAN+rVV10 is typically 20 to 30% too narrow, by our tests."], "values": {"mean_charges_e": {"Rb": 0.82, "La": 1.84, "Sn": 0.72, "Se": -1.12}, "charges_of_unlike_sites_e": {"Se1": -1.11, "Se2": -1.28, "Se3": -0.98}, "mean_basin_volumes_Å3": {"Rb": 29.6, "La": 22.3, "Sn": 26.0, "Se": 41.0}}, "structure": {"cell": {"a": 8.826, "b": 4.296, "c": 11.507, "beta": 105.86}, "sites": [["Rb", "2e", 0.2413, 0.25, 0.2764], ["La", "2e", 0.6525, 0.25, 0.1515], ["Sn", "2e", 0.1368, 0.25, 0.56], ["Se", "2e", 0.0939, 0.25, 0.7783], ["Se", "2e", 0.5902, 0.25, 0.8856], ["Se", "2e", 0.6571, 0.25, 0.4182]], "relaxed_in": "r²SCAN+rVV10", "starting_structure": "a calculated one from the Alexandria database"}, "ground_state": {"method": "r²SCAN+rVV10", "program": "our DFT code", "energy_above_hull_meV_per_atom": 49, "magnetic_order": "none"}, "notes_on_the_results": {"notes": ["The basins leave out 4% of the cell, where the density is under 0.001 electrons per bohr³."]}, "run_times": {"this_property": ["Our DFT code, r²SCAN+rVV10 single point with Bader charges (12 atoms, 100 k-points): 18 s on 16 vCPUs (Intel Xeon)."]}}